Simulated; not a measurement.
{"formula": "CaSc(BO3)2", "space_group": "R-3", "property": "a calculation that gave no result", "of": {"calculation": "the phonons' Boltzmann equation", "settings": {"functional": "r2SCAN", "temperature": 300, "grain": 100}}, "method": {"name": "the phonons' Boltzmann equation, for the crystal as relaxed in r²SCAN", "program": "dft"}, "notes": ["The remaining notes are on the crystal's structure and ground state.", "r²SCAN can give a metal moments that are too large, or that the real one lacks, and can choose the wrong order."], "caution": "The crystal's structure or ground state is in some doubt; see the notes after the results.", "structure": {"cell": {"a": 4.898, "c": 16.322}, "sites": [["Ca", "3a", 0, 0, 0], ["Sc", "3b", 0, 0, 0.5], ["B", "6c", 0, 0, 0.2431], ["O", "18f", 0.0276, 0.2919, 0.244]], "relaxed_in": "r²SCAN", "starting_structure": "a calculated one from the Alexandria database"}, "ground_state": {"method": "r²SCAN", "program": "dft", "energy_above_hull_meV_per_atom": 113, "magnetic_order": "ferromagnetic", "kind_of_order_is_decided_in_this_method": false}, "notes_on_the_results": {"notes": ["The conductivity isn't settled, since in 1 of the first 2 pairs of displaced supercells the electrons settled with other magnetic moments than the crystal's at rest. The supercells have other k-points and another smearing than the ground state, which can change a metal's moments too.", "The remaining notes are on the crystal's structure and ground state.", "The magnetic order is undecided, since a rougher run with opposed spins, which are slight within the atomic spheres, ended near or below parallel spins and wasn't followed up.", "The crystal's carriers and moments are those of holes in its anions' p bands. A functional without exact exchange spreads such holes too far, and so can a hybrid on the same symmetric structure. A real crystal would probably trap them, on single anions or in bonds between two, and not be a magnetic metal."]}, "run_times": {"this_calculation": ["Drawing of randomly displaced supercells: 1 s on 4 vCPUs (AMD EPYC).", "r²SCAN single point, 4 runs (spin-polarised): from 18 s (30 atoms, 48 k-points) to 48 s (50 atoms, 40 k-points) on 16 vCPUs (Intel Xeon), summing to 2.1 min.", "Together these used 34 vCPU-minutes."]}}